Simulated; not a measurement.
{"formula": "Ti6O", "space_group": "Cmmm", "property": "orbital make-up of the electronic states", "method": {"name": "r²SCAN, with Löwdin's projections of the states", "program": "our DFT code", "known_error": "In our tests on 61 crystals, our DFT code and VASP agreed within 0.05 eV on a centre and 1 point on a share nine times in ten, but another choice of orbitals often changes a share by 10 to 60% of itself, and typically moves a centre by 0.1 eV, or by 0.3 for an early metal's d and 0.7 for a metal's p."}, "notes": ["Our DFT code projects the states on free atoms' orbitals, made orthogonal by Löwdin's method, and our own script averages over energy, so counts and shares are approximate.", "A shell's centre is the mean energy of the middle 80% of its filled states, over all its element's atoms, and its marks are the means around their 10% and 90% points. Its count includes its share of the bonds, so a formally empty shell has one too.", "What a shell has below the lowest energy that is counted, as in the 2s bands of N, O and F, is left out, so its count can be short.", "Energies are from the Fermi level, and states are counted down to −12 eV. A shell may have gaps between its marks, so its centre is a mean and needn't be a level. Weight in a distant band can pull a mark far out, and the centre too.", "Densities of states are of both spins, and are converged to about 5%, except beside narrow peaks and in dips. Those at the Fermi level are averaged over about 0.1 eV, so beside a steep edge they take in its tail.", "The rest of the states lies in shells that aren't named, such as most elements' outer s, or in no orbital, as between the atoms. Most metals' empty p shells aren't projected on, so their neighbours' counts and shares take in part of that weight."], "values": {"filled_shells": {"Ti 3d": {"electrons_per_atom": 2.9, "centre_eV": -1.44, "lower_mark_eV": -3.6, "upper_mark_eV": -0.4}, "O 2p": {"electrons_per_atom": 4.9, "centre_eV": -7.39, "lower_mark_eV": -7.7, "upper_mark_eV": -6.0}}, "states_at_the_fermi_level_per_eV_per_atom": 0.7, "mean_states_per_eV_per_atom_in_ranges_from_the_fermi_level": {"−1.5 to 0 eV": 1.0, "−0.3 to 0 eV": 0.62, "0 to 0.3 eV": 0.8, "0 to 1.5 eV": 1.22}, "shares_at_the_fermi_level_percent": {"Ti 3d": 90, "O 2p": 1, "the rest": 9}, "states_at_the_fermi_level_per_eV_per_atom_of_its_element": {"Ti 3d": 0.73, "O 2p": 0.043}}, "structure": {"cell": {"a": 4.456, "b": 8.171, "c": 5.747}, "sites": [["Ti", "2a", 0, 0, 0], ["Ti", "2d", 0, 0, 0.5], ["Ti", "8n", 0, 0.3256, 0.2534], ["O", "2b", 0.5, 0, 0]], "relaxed_in": "r²SCAN", "starting_structure": "a calculated one from the Open Quantum Materials Database"}, "ground_state": {"method": "r²SCAN", "program": "our DFT code", "energy_above_hull_meV_per_atom": 22, "magnetic_order": "none"}, "notes_on_the_results": {"notes": ["Within 1.5 eV of the Fermi level the density of states, per eV and atom and averaged over about 0.1 eV, is highest (1.70) at +1.05 eV. Within 1.5 eV of the Fermi level it is lowest (0.59) at −0.15 eV.", "The remaining notes are on the crystal's structure and ground state.", "The crystal lies 22 meV per atom above another structure of this formula, a measured one (COD 1529015) in space group P-31c."]}, "run_times": {"this_property": ["Our DFT code, r²SCAN single point with density of states (7 atoms, 486 k-points, 3,468-point k-mesh for the density of states): 17 s on 16 vCPUs (AMD EPYC)."]}}